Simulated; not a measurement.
{"formula": "LiAl3", "space_group": "Pm-3m", "property": "the elastic constants, and the bulk, shear and Young's moduli, in a hybrid", "method": {"name": "small strains in a hybrid, starting from the crystal as relaxed in B3LYP", "program": "dft", "run_in": "B3LYP", "as_run": ["The DFT code strained the relaxed crystal in B3LYP. Its stresses are corrected for a coarse k-mesh by runs of r²SCAN. r²SCAN has next to no gap there, so that correction is rough. With unscreened exchange a metal's shear constants may be further off."], "in_general": "The crystal is strained slightly along each independent direction, in the hybrid that relaxed it and its own magnetic order. Each cell's atoms are relaxed on a coarse k-mesh, and r²SCAN's change of stress on a fine one corrects for that, except in a magnetic or correlated insulator, or where a strain nearly closes r²SCAN's gap. The moduli are Hill's means at 0 K. The DFT code relaxes the crystal and each strained cell's atoms, and gives the stresses. Our own scripts combine them and fit the constants.", "caveats": ["Those differ slightly, which adds to the error of any difference between the runs, and can by itself fail a check."]}, "caution": "Some of these results are doubtful; see the notes after them.", "structure": {"cell": {"a": 4.053}, "sites": [["Li", "1a", 0, 0, 0], ["Al", "3c", 0, 0.5, 0.5]], "relaxed_in": "B3LYP", "starting_structure": "a calculated one from the Materials Project"}, "values": {"bulk_modulus_in_GPa": 58, "shear_modulus_in_GPa": 35, "Young's_modulus_in_GPa": 88}, "notes_on_the_results": {"notes": ["The DFT code strained the relaxed crystal in B3LYP. Its stresses are corrected for a coarse k-mesh by runs of r²SCAN. r²SCAN has next to no gap there, so that correction is rough. With unscreened exchange a metal's shear constants may be further off.", "Elastic constants in GPa (atoms relaxed under strains of about 2%): C₁₁ = 139, C₁₂ = 17.6, C₄₄ = 24.3.", "A polycrystal, by Hill's mean: bulk modulus 58.0 GPa, shear modulus 35.4 GPa, Young's modulus 88.3 GPa, Poisson's ratio 0.25.", "With 686 k-points on the coarse mesh in place of 500, the bulk and shear moduli are 57.3 and 41.8 GPa, and single strains' stiffnesses move by up to 37%.", "Held at the hybrid's lattice and not its own, and with its atoms relaxed, r²SCAN gives a bulk modulus of 58.8 GPa and a shear modulus of 44.4 GPa."], "on_the_method": {"caveats": ["With 686 k-points on the coarse mesh in place of 500, the bulk and shear moduli are 57.3 and 41.8 GPa, and single strains' stiffnesses move by up to 37%."]}}, "run_times": {"this_calculation": ["r²SCAN relaxation in a fixed cell for the elastic constants, 3 runs (4 atoms, 18×18×18 k-mesh, 1 step): 3 to 11 s each on 16 vCPUs, summing to 21 s.", "B3LYP relaxation in a fixed cell for the elastic constants, 2 runs (4 atoms, 500 k-points, 1 step): 17 to 30 s each on 16 vCPUs (AMD EPYC).", "r²SCAN single point for the elastic constants, 4 runs (4 atoms): from 4 s (500 k-points) to 5 s (686 k-points) on 4 vCPUs (AMD EPYC), summing to 17 s.", "r²SCAN single point for the elastic constants, 2 runs (4 atoms, 18×18×18 k-mesh): 3 to 11 s each on 16 vCPUs.", "B3LYP single point for the elastic constants, 2 runs (4 atoms, 686 k-points): 34 s to 1.9 min each on 16 vCPUs (Intel Xeon).", "Together these used 63 vCPU-minutes."]}}